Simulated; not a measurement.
{"formula": "C8HN4O2Rb", "space_group": "P2_1/c", "property": "spin–orbit splittings at the band edges", "method": {"name": "r²SCAN with spin–orbit coupling", "program": "dft", "known_error": "In our tests on 11 semiconductors with no atom heavier than tellurium, r²SCAN's split-off energies were typically 5% under the measured ones (in Carrier and Wei, arXiv:cond-mat/0403409), while its gaps are usually too narrow, and its spin splittings have had only one test against measurement (Sakano et al., arXiv:1205.3005)."}, "notes": ["The bands, and so the gap, were made self-consistent with spin–orbit coupling, with no atom moved.", "The crystal has an inversion, which with time reversal keeps every level twofold, so no band's spins are split.", "Coordinates of k are in the reciprocal axes of the conventional cell.", "The remaining notes are on the crystal's structure and ground state.", "The gap in r²SCAN+rVV10 is typically 20 to 30% too narrow, by our tests."], "structure": {"cell": {"a": 4.106, "b": 9.547, "c": 21.549, "beta": 96.1}, "sites": [["Rb", "4e", 0.1523, 0.11, 0.402], ["C", "4e", 0.1652, 0.1176, 0.2204], ["C", "4e", 0.275, 0.5157, 0.4375], ["C", "4e", 0.317, 0.2076, 0.6564], ["C", "4e", 0.3338, 0.7381, 0.9576], ["C", "4e", 0.3381, 0.0523, 0.1724], ["C", "4e", 0.3739, 0.5925, 0.6694], ["C", "4e", 0.396, 0.6464, 0.4198], ["C", "4e", 0.4336, 0.1551, 0.1324], ["O", "4e", 0.0452, 0.0616, 0.2635], ["O", "4e", 0.3615, 0.092, 0.6352], ["N", "4e", 0.1539, 0.2384, 0.7069], ["N", "4e", 0.1742, 0.093, 0.9498], ["N", "4e", 0.2727, 0.6485, 0.9909], ["N", "4e", 0.3965, 0.7137, 0.6679], ["H", "4e", 0.0626, 0.1625, 0.7333]], "relaxed_in": "r²SCAN+rVV10", "starting_structure": "a measured one from the Crystallography Open Database"}, "values": {"r²SCAN_gap_without_the_coupling_eV": 1.59, "r²SCAN_gap_with_the_coupling_eV": 1.59, "valence_top_at": "zone-boundary point k = (0.5, 0, 0)", "conduction_bottom_at": "Γ", "valence_spin_splitting_meV": 0, "valence_spin_splitting_coefficient_α_eV_Å": 0, "conduction_spin_splitting_meV": 0, "conduction_spin_splitting_coefficient_α_eV_Å": 0}, "ground_state": {"method": "r²SCAN+rVV10", "program": "dft", "energy_above_hull_meV_per_atom": 286, "magnetic_order": "none"}, "notes_on_the_results": {"notes": ["Without the coupling, neither edge is a threefold level that lies clear of the other bands, so no split-off energy is given."]}, "run_times": {"this_property": ["r²SCAN single point, 2 runs (64 atoms): 8 s (12 k-points) and 21 s (54 k-points) on 16 vCPUs (AMD EPYC).", "r²SCAN single point with band energies, 2 runs (64 atoms, 12 k-points): 16 s (bands at 10 k-points) and 26 s (bands at 41 k-points) on 16 vCPUs (AMD EPYC).", "r²SCAN+SOC single point with band energies (64 atoms, 12 k-points, with a search for the band edges over many further k-points): 38 s on 16 vCPUs (AMD EPYC).", "Together these used 29 vCPU-minutes."]}}